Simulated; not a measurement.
{"formula": "C2H6Te2", "space_group": "C2/c", "property": "spin–orbit splittings at the band edges", "method": {"name": "r²SCAN with spin–orbit coupling", "program": "dft", "known_error": "In our tests on 11 semiconductors with no atom heavier than tellurium, r²SCAN's split-off energies were typically 5% under the measured ones (in Carrier and Wei, arXiv:cond-mat/0403409), while its gaps are usually too narrow, and its spin splittings have had only one test against measurement (Sakano et al., arXiv:1205.3005)."}, "notes": ["The bands, and so the gap, were made self-consistent with spin–orbit coupling, with no atom moved.", "The crystal has an inversion, which with time reversal keeps every level twofold, so no band's spins are split.", "Coordinates of k are in the reciprocal axes of the conventional cell."], "caution": "The crystal's structure or ground state is in some doubt; see the notes after the results.", "values": {"r²SCAN_gap_without_the_coupling_eV": 1.6, "r²SCAN_gap_with_the_coupling_eV": 1.6, "valence_top_at": "near k = (0.58, 0, −0.54)", "conduction_bottom_at": "near k = (0.52, 0.02, −0.5)", "valence_spin_splitting_meV": 0, "valence_spin_splitting_coefficient_α_eV_Å": 0, "conduction_spin_splitting_meV": 0, "conduction_spin_splitting_coefficient_α_eV_Å": 0}, "structure": {"cell": {"a": 12.349, "b": 8.473, "c": 5.535, "beta": 107.04}, "sites": [["C", "8f", 0.1326, 0.1471, 0.049], ["H", "8f", 0.0994, 0.1921, 0.8574], ["H", "8f", 0.089, 0.0404, 0.0776], ["H", "8f", 0.223, 0.123, 0.0915], ["Te", "8f", 0.116, 0.3262, 0.3136]], "relaxed_in": "r²SCAN+rVV10", "starting_structure": "a calculated one from the Open Quantum Materials Database"}, "ground_state": {"method": "r²SCAN+rVV10", "program": "dft", "energy_above_hull_meV_per_atom": 137, "magnetic_order": "none"}, "notes_on_the_results": {"notes": ["Without the coupling, neither edge is a threefold level that lies clear of the other bands, so no split-off energy is given.", "The remaining notes are on the crystal's structure and ground state.", "In our tests on crystals of molecules, so narrow a gap in r²SCAN+rVV10 was typically 25 to 40% narrower than HSE06's, which may itself be too narrow."]}, "run_times": {"this_property": ["r²SCAN single point (20 atoms, 32 k-points): 6 s on 4 vCPUs (AMD EPYC).", "r²SCAN single point (20 atoms, 147 k-points): 5 s on 16 vCPUs (AMD EPYC).", "r²SCAN single point with band energies, 4 runs (20 atoms, 32 k-points): from 4 s (bands at 68 k-points) to 11 s (bands at 79 k-points) on 16 vCPUs, summing to 32 s.", "r²SCAN+SOC single point with band energies (20 atoms, 32 k-points, with a search for the band edges over many further k-points): 6 s on 16 vCPUs (AMD EPYC).", "Together these used 12 vCPU-minutes."]}}